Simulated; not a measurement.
{"material": "amorphous SiO₂/largely crystalline HfO₂ with an oxide layer of 75% Ca and 25% Ra", "family": "dipole layers between amorphous silica and largely crystalline hafnia", "design": {"dopant": "Ca", "codopant": "Ra", "share": 25}, "added_cations_1e14_per_cm2": {"Ca": 5.44, "Ra": 1.81}, "method": "Learned potentials made this structure. NEP89 quenched the two films, and PET-MAD relaxed them, and then, with every mass set to 25 u, melted the middle of the stack at 5000 K, held it at 3200 K for 4.5 ps, cooled it to 1400 K in 9 ps and then to 100 K, and relaxed it. r²SCAN at 500 eV (PAW, Γ point, dipole correction) then relaxed it for up to 12 steps, towards 0.12 eV/Å. Atoms tagged 0 stayed where the potentials put them, and those tagged 2 moved as one body. The undoped stacks' and crystalline oxides' values were calculated beforehand in the DFT code, with the same PAW files. A threshold shift is the vacuum step of a blank, which is the same stack with a layer of HfO₂, less this stack's.", "check_against_measurements": "This method missed its check: for six elements, differences between mean shifts were 0.32 V off, where 0.25 was allowed and predicting no change gives 0.44. That supports a large change's direction, and not its size. The other quantities are unchecked. No measured shift was compared for Ca. No measured shift was compared for Ra.", "limits": "There is no silicon channel, gate metal or fixed charge, and the layer was put at the interface by hand. The potentials have no explicit long-range electrostatics. PET-MAD's energies favour large dipoles more than r²SCAN's do, so it probably exaggerates differences between layers. The slab's free faces can set its gap. The melt's height is fixed by an assumed volume for each oxide, which the added thickness mostly repeats.", "note": "This is one small glass. Its step scatters from glass to glass by 0.6 to 1.2 V, depending on the layer, so only the mean of many is a prediction. A state's shares are as the DFT code divides it among the atoms, and another division would give other shares.", "zero_of_the_shifts": "The blank only adds HfO₂ to HfO₂, which should shift nothing, yet its vacuum step lies 0.26 ± 0.05 V from that of the stack with no layer, for an unknown cause. So the zero of these shifts is unsure by about that much, and those from the blank were mostly more negative than the measured ones.", "threshold_shift_of_all_cells_V": {"mean": -1.107, "standard_error": 0.083, "cells": 127, "mean_from_the_stack_with_no_layer": -0.846}, "r2SCAN": {"vacuum_step_hafnia_less_silica_eV": 0.473, "slab_gap_eV": 3.559, "highest_filled_state_shares": {"O": 0.93, "Si": 0.0, "Hf": 0.05, "Ca": 0.02, "Ra": 0.0}, "lowest_empty_state_shares": {"O": 0.69, "Si": 0.23, "Hf": 0.01, "Ca": 0.07, "Ra": 0.01}, "threshold_shift_V": -1.966, "largest_force_left_eV_per_angstrom": 0.879, "dopants": {"Ca": {"effective_coordination_number": 4.5, "oxygen_bond_angstrom": 2.325, "share_of_its_oxygens_on_Si": 0.61, "share_of_its_oxygens_on_Hf": 0.5}, "Ra": {"effective_coordination_number": 5.43, "oxygen_bond_angstrom": 2.751, "share_of_its_oxygens_on_Si": 0.31, "share_of_its_oxygens_on_Hf": 0.85}}, "Si_O_Si_bridges": 43, "oxygens_on_one_Si": 10, "O_O_bonds": 0}, "HSE06_on_that_structure": {"vacuum_step_hafnia_less_silica_eV": 0.388, "slab_gap_eV": 4.477}, "structure_from_the_learned_potentials": {"cell_angstrom": [10.5, 10.5, 29.0], "elements": "O Si Si O O Si Si O O Si O O Si O O O O O Si O O O O O O O O O Si O O Si O O O Si Si O O O Si O O O Si O O Si O O Si Si Si O Si O O O O Si O O Si Si Si O Si Si O O O O Hf Hf O Hf Hf O O O Hf Hf O O O O O O O O O O Hf O O O Hf Hf Hf O O O O O O Hf O Hf O O O O O O O O O Hf Hf Hf O O O Hf O O O Hf O O Hf Hf Hf O O Hf O O Hf O O Hf O Hf O O Ca O O Ca Ra Ca Ra O O O Ca O Ca Ca", "tags": "1000101111101001001100001010101011101111000010000101110001101010001001101211121122121222121222211212211122211212112222212111111212112122221111221111111111111111", "positions_angstrom": [[10.436, 0.094, 9.956], [2.773, 7.508, 6.121], [5.548, 6.995, 6.925], [3.584, 1.217, 7.866], [2.425, 2.499, 9.768], [3.217, 6.475, 8.632], [10.376, 5.012, 10.609], [3.007, 2.911, 12.236], [3.315, 8.901, 12.101], [9.146, 10.06, 12.938], [5.081, 2.118, 9.871], [2.497, 7.604, 7.721], [2.755, 3.687, 10.895], [8.548, 8.969, 5.963], [0.393, 4.509, 6.7], [5.565, 9.064, 10.848], [6.854, 7.806, 7.437], [10.115, 5.268, 9.063], [3.647, 1.459, 9.421], [8.634, 10.165, 14.464], [9.142, 8.653, 8.534], [6.147, 5.694, 6.164], [2.276, 0.732, 5.734], [8.913, 0.657, 7.5], [1.425, 4.629, 10.876], [10.33, 0.14, 5.356], [4.96, 0.425, 12.652], [8.212, 4.478, 7.407], [4.4, 9.968, 11.547], [4.796, 1.503, 5.584], [9.374, 3.9, 11.214], [2.027, 4.667, 6.654], [3.235, 6.919, 10.217], [8.164, 2.378, 9.505], [3.44, 0.189, 10.384], [0.05, 9.358, 8.954], [5.404, 3.678, 9.587], [9.912, 1.001, 12.818], [7.736, 7.821, 10.482], [1.606, 7.14, 12.318], [6.69, 4.342, 6.864], [7.545, 0.778, 5.24], [4.416, 7.71, 5.969], [2.776, 3.269, 6.244], [7.222, 9.291, 10.671], [5.593, 3.934, 8.007], [2.401, 5.958, 5.686], [9.656, 5.201, 7.515], [9.346, 6.672, 6.904], [7.532, 2.492, 12.306], [8.824, 0.057, 5.968], [5.465, 6.026, 13.757], [0.307, 7.721, 11.504], [0.691, 8.184, 10.013], [1.202, 10.078, 6.061], [2.55, 5.073, 8.142], [4.798, 6.534, 8.286], [9.942, 6.321, 11.492], [4.131, 4.448, 10.284], [6.364, 1.635, 5.997], [6.699, 4.19, 10.446], [6.475, 1.238, 7.579], [7.955, 3.143, 10.93], [3.366, 1.736, 6.351], [7.773, 1.135, 8.562], [0.888, 9.844, 7.652], [3.125, 7.323, 11.818], [8.456, 7.984, 7.229], [6.737, 3.186, 5.752], [4.262, 6.494, 12.599], [7.35, 10.439, 9.556], [1.851, 8.677, 5.468], [4.318, 3.581, 19.587], [4.437, 2.16, 23.334], [4.361, 9.502, 15.458], [8.1, 5.881, 19.519], [0.619, 8.913, 19.402], [2.686, 1.011, 23.758], [9.704, 2.081, 16.098], [7.926, 0.593, 18.134], [2.684, 10.077, 22.231], [6.189, 10.075, 22.229], [9.611, 10.093, 20.101], [4.436, 3.412, 21.752], [5.159, 4.52, 14.217], [6.188, 8.703, 23.699], [9.687, 8.702, 23.71], [7.947, 8.664, 21.748], [4.259, 9.455, 18.174], [2.684, 6.264, 23.76], [6.31, 9.942, 20.104], [4.436, 0.688, 21.944], [9.684, 4.822, 22.235], [7.936, 5.94, 21.94], [6.187, 1.01, 23.757], [2.589, 9.794, 20.156], [7.92, 9.064, 18.882], [4.436, 7.41, 23.331], [2.696, 5.91, 17.972], [0.928, 8.664, 21.748], [7.939, 3.414, 21.751], [0.944, 4.505, 17.731], [4.348, 6.869, 18.575], [5.687, 7.031, 14.992], [0.935, 0.691, 21.942], [2.683, 4.823, 22.238], [4.435, 5.937, 21.945], [0.856, 3.593, 19.613], [6.224, 4.46, 19.987], [6.188, 3.452, 23.706], [3.943, 4.262, 17.767], [7.938, 0.691, 21.939], [2.481, 2.323, 19.547], [6.708, 7.341, 19.765], [0.935, 3.413, 21.755], [2.682, 8.703, 23.699], [6.186, 6.262, 23.758], [7.938, 2.158, 23.333], [6.186, 4.824, 22.234], [4.993, 8.352, 19.725], [4.437, 8.662, 21.748], [6.714, 1.752, 14.79], [1.437, 7.416, 18.429], [4.814, 8.054, 16.59], [2.622, 4.857, 20.046], [9.794, 9.279, 17.677], [8.31, 4.979, 17.661], [7.938, 7.41, 23.33], [3.081, 6.846, 16.267], [9.682, 3.45, 23.709], [8.582, 1.974, 14.32], [9.832, 0.858, 17.733], [0.933, 7.411, 23.332], [9.714, 4.803, 20.168], [9.683, 6.258, 23.76], [9.686, 10.072, 22.233], [9.686, 1.007, 23.76], [0.934, 5.939, 21.944], [3.204, 0.565, 18.771], [9.975, 2.293, 19.071], [4.969, 1.834, 18.912], [9.805, 4.474, 16.475], [2.686, 3.453, 23.71], [0.935, 2.157, 23.337], [10.159, 6.069, 15.446], [9.265, 7.485, 19.376], [6.038, 6.57, 10.772], [10.134, 8.779, 12.552], [6.657, 8.496, 17.425], [5.253, 2.601, 13.034], [1.025, 8.35, 15.757], [7.37, 1.825, 19.889], [6.086, 3.728, 16.509], [7.768, 9.917, 12.086], [1.386, 0.112, 17.982], [8.699, 3.943, 14.705], [8.825, 5.847, 13.601], [6.781, 6.101, 12.808], [1.162, 1.078, 11.389], [6.204, 10.034, 14.445]]}, "structure_after_r2SCAN": {"cell_angstrom": [10.5, 10.5, 29.0], "elements": "O Si Si O O Si Si O O Si O O Si O O O O O Si O O O O O O O O O Si O O Si O O O Si Si O O O Si O O O Si O O Si O O Si Si Si O Si O O O O Si O O Si Si Si O Si Si O O O O Hf Hf O Hf Hf O O O Hf Hf O O O O O O O O O O Hf O O O Hf Hf Hf O O O O O O Hf O Hf O O O O O O O O O Hf Hf Hf O O O Hf O O O Hf O O Hf Hf Hf O O Hf O O Hf O O Hf O Hf O O Ca O O Ca Ra Ca Ra O O O Ca O Ca Ca", "tags": "1000101111101001001100001010101011101111000010000101110001101010001001101211121122121222121222211212211122211212112222212111111212112122221111221111111111111111", "positions_angstrom": [[10.447, 0.108, 9.932], [2.773, 7.508, 6.121], [5.548, 6.995, 6.925], [3.584, 1.217, 7.866], [2.373, 2.533, 9.674], [3.217, 6.475, 8.632], [10.318, 5.01, 10.617], [2.837, 2.768, 12.146], [3.142, 8.88, 11.96], [8.974, 10.054, 12.904], [5.038, 2.132, 9.88], [2.497, 7.604, 7.721], [2.668, 3.659, 10.865], [8.548, 8.969, 5.963], [0.393, 4.509, 6.7], [5.456, 9.035, 10.721], [6.854, 7.806, 7.437], [10.115, 5.268, 9.063], [3.595, 1.474, 9.423], [8.433, 10.132, 14.42], [9.142, 8.653, 8.534], [6.147, 5.694, 6.164], [2.276, 0.732, 5.734], [8.913, 0.657, 7.5], [1.366, 4.637, 10.89], [10.33, 0.14, 5.356], [4.886, 0.254, 12.665], [8.212, 4.478, 7.407], [4.314, 9.895, 11.515], [4.796, 1.503, 5.584], [9.308, 3.895, 11.193], [2.027, 4.667, 6.654], [3.154, 6.883, 10.194], [8.15, 2.406, 9.447], [3.387, 0.206, 10.367], [0.05, 9.358, 8.954], [5.355, 3.692, 9.59], [9.782, 0.967, 12.802], [7.607, 7.768, 10.395], [1.45, 7.116, 12.297], [6.69, 4.342, 6.864], [7.545, 0.778, 5.24], [4.416, 7.71, 5.969], [2.776, 3.269, 6.244], [7.119, 9.251, 10.597], [5.593, 3.934, 8.007], [2.401, 5.958, 5.686], [9.656, 5.201, 7.515], [9.346, 6.672, 6.904], [7.414, 2.4, 12.164], [8.824, 0.057, 5.968], [5.168, 5.854, 13.695], [0.176, 7.728, 11.489], [0.638, 8.175, 10.01], [1.202, 10.078, 6.061], [2.55, 5.073, 8.142], [4.798, 6.534, 8.286], [9.815, 6.328, 11.434], [4.071, 4.431, 10.295], [6.364, 1.635, 5.997], [6.667, 4.22, 10.408], [6.475, 1.238, 7.579], [7.899, 3.148, 10.873], [3.366, 1.736, 6.351], [7.773, 1.135, 8.562], [0.888, 9.844, 7.652], [2.955, 7.304, 11.786], [8.456, 7.984, 7.229], [6.737, 3.186, 5.752], [4.037, 6.454, 12.574], [7.322, 10.42, 9.505], [1.851, 8.677, 5.468], [3.456, 3.474, 19.324], [3.579, 2.102, 23.069], [3.993, 9.174, 15.021], [7.144, 5.744, 19.294], [-0.451, 8.446, 19.311], [1.828, 0.954, 23.493], [9.1, 2.156, 16.082], [7.194, 0.485, 17.759], [1.826, 10.02, 21.966], [5.331, 10.018, 21.964], [8.797, 10.048, 19.833], [3.578, 3.355, 21.487], [4.928, 4.3, 13.778], [5.33, 8.645, 23.434], [8.829, 8.644, 23.445], [7.089, 8.607, 21.482], [3.513, 9.406, 17.781], [1.826, 6.206, 23.494], [5.484, 9.892, 19.796], [3.578, 0.631, 21.678], [8.826, 4.764, 21.97], [7.078, 5.883, 21.674], [5.329, 0.953, 23.492], [1.875, 9.714, 19.842], [7.088, 8.997, 18.586], [3.578, 7.353, 23.066], [1.932, 5.83, 17.678], [0.07, 8.607, 21.482], [7.081, 3.357, 21.485], [0.212, 4.43, 17.538], [3.511, 6.822, 18.398], [5.139, 6.424, 15.177], [0.077, 0.634, 21.677], [1.825, 4.766, 21.972], [3.577, 5.88, 21.679], [0.034, 3.532, 19.394], [5.406, 4.462, 19.722], [5.33, 3.395, 23.44], [3.169, 4.205, 17.521], [7.08, 0.634, 21.674], [1.685, 2.246, 19.322], [5.86, 7.36, 19.282], [0.077, 3.356, 21.49], [1.824, 8.646, 23.434], [5.328, 6.205, 23.493], [7.08, 2.101, 23.068], [5.328, 4.767, 21.969], [4.044, 8.387, 19.445], [3.579, 8.605, 21.482], [6.453, 1.756, 14.686], [0.698, 7.345, 18.188], [4.179, 7.849, 16.313], [1.786, 4.782, 19.808], [9.133, 9.182, 17.548], [7.513, 4.958, 17.448], [7.08, 7.353, 23.065], [2.389, 6.77, 16.014], [8.824, 3.393, 23.444], [8.296, 2.005, 14.22], [9.193, 0.772, 17.612], [0.075, 7.354, 23.067], [8.86, 4.746, 19.896], [8.825, 6.201, 23.494], [8.828, 10.015, 21.968], [8.828, 0.95, 23.495], [0.076, 5.881, 21.678], [2.384, 0.515, 18.444], [9.162, 2.172, 18.977], [4.183, 1.782, 18.606], [9.105, 4.536, 16.318], [1.828, 3.396, 23.445], [0.077, 2.1, 23.072], [9.534, 6.188, 15.44], [8.423, 7.384, 19.253], [5.87, 6.596, 10.827], [9.98, 8.761, 12.537], [6.096, 8.539, 16.905], [5.158, 2.379, 12.834], [0.475, 8.532, 15.655], [6.597, 1.683, 19.572], [5.381, 3.703, 16.31], [7.68, 9.891, 11.972], [0.766, 0.352, 17.345], [8.434, 3.981, 14.415], [8.572, 5.973, 13.485], [6.504, 6.257, 12.902], [1.127, 1.04, 11.48], [6.067, 10.051, 15.095]]}, "run_times": ["melt and quench of 2 cells with the learned potential PET-MAD, 64 runs (160 atoms): 3,443 to 6,582 s each on 4 vCPUs (AMD EPYC, Intel Xeon).", "r²SCAN relaxation, 127 runs (160 atoms): 231 to 2,718 s each on 16 vCPUs (AMD EPYC, Intel Xeon).", "HSE06 single point, 4 runs (160 atoms): 812 to 946 s each on 16 vCPUs (Intel Xeon)."]}